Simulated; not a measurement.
{"formula": "ScZrTi2Sb2", "space_group": "I4mm", "property": "relaxed structure and formation energy", "method": {"name": "r²SCAN", "program": "dft", "known_error": "On compounds other than oxides and halides in our tests, it missed measured formation enthalpies by 0.06 eV per atom and volumes by 1.6% on average. Its competing phases and elements may have used any of our builds. Put on one zero, their energies agreed within 0.13 meV per atom in nine of ten, but about one magnetic run in fifty ended in another state."}, "notes": ["A learned potential took the relaxation's first steps, and DFT finished it. No distortion of lower symmetry was looked for, except any that an order of spins or orbitals brings, so the crystal may be unstable against one.", "The values with spin–orbit coupling rest on a further run, with no atom moved and the spins started along c. All the others leave it out.", "The hull is built from a list of measured and predicted phases of these elements, in the same method. Most of those were relaxed by a learned potential and then loosely by DFT, which in a few left the potential's cell as it was.", "In our tests the cohesive energies of 22 transition metals missed by 0.4 eV per atom on average, and a compound carries its elements' errors in proportion.", "The states at the Fermi level are averaged over about 0.1 eV.", "A label such as Sb1 counts that element's sites, in the structure's order.", "Our list of phases has no other structure of this formula, so none was compared.", "r²SCAN can give a metal moments that are too large, or that the real one lacks, and can choose the wrong order."], "caution": "Some of these results are doubtful; see the notes after them.", "values": {"formation_energy_eV_per_atom": -0.772, "energy_above_hull_meV_per_atom": 0, "cohesive_energy_eV_per_atom": 4.8, "band_gap_eV": 0.0, "states_at_fermi_level_per_eV_per_atom": 0.45, "unenhanced_sommerfeld_coefficient_mJ_per_K2_per_mol_of_atoms": 1.07, "density_g_per_cm3": 6.31, "volume_Å3_per_atom": 20.87, "magnetic_order": "antiferromagnetic", "kind_of_order_is_decided_in_this_method": true, "net_moment_μB_per_formula_unit": 0.0, "formation_energy_with_spin_orbit_eV_per_atom": -0.771, "band_gap_with_spin_orbit_eV": 0.0, "states_at_fermi_level_with_spin_orbit_per_eV_per_atom": 0.45, "dimensions_of_bonding": 3, "is_polar": true, "nearest_neighbours_Å": {"Ti–Ti": 2.85, "Ti–Sb": 2.87, "Sc–Sb": 2.92, "Zr–Sb": 2.92}, "neighbours": {"Sc": "5 Sb (4 at 2.92 and 1 at 2.94 Å), 4 Ti at 3.39 Å and 4 Zr at 3.66 Å", "Zr": "5 Sb (4 at 2.92 and 1 at 2.96 Å), 4 Ti at 3.36 Å and 4 Sc at 3.66 Å", "Ti": "4 Ti at 2.85 Å, 4 Sb (2 at 2.87 and 2 at 2.88 Å), 2 Zr at 3.36 Å and 2 Sc at 3.39 Å [distorted cuboctahedron]", "Sb1": "4 Ti at 2.88 Å, 4 Sc at 2.92 Å and 1 Zr at 2.96 Å", "Sb2": "4 Ti at 2.87 Å, 4 Zr at 2.92 Å and 1 Sc at 2.94 Å"}, "lowest_mixture_of_other_formulas": [{"formula": "ScTiSb", "space_group": "P4/nmm", "share_of_atoms": 0.5, "formation_energy_eV_per_atom": -0.815, "structure_is_from": "Alexandria"}, {"formula": "ZrTiSb", "space_group": "I4/mmm", "share_of_atoms": 0.5, "formation_energy_eV_per_atom": -0.729, "structure_is_by_analogy": true}], "energy_above_that_mixture_meV_per_atom": 0}, "structure": {"cell": {"a": 4.028, "c": 15.435}, "sites": [["Sc", "2a", 0, 0, 0], ["Zr", "2a", 0, 0, 0.351], ["Ti", "4b", 0, 0.5, 0.1767], ["Sb", "2a", 0, 0, 0.543], ["Sb", "2a", 0, 0, 0.8096]], "relaxed_in": "r²SCAN", "before_relaxation": {"source": "a calculated one from the Open Quantum Materials Database", "space_group": "I4mm", "cell": {"a": 3.99, "c": 15.626}, "sites": [["Sc", "2a", 0, 0, 0], ["Zr", "2a", 0, 0, 0.3572], ["Ti", "4b", 0, 0.5, 0.1792], ["Sb", "2a", 0, 0, 0.5476], ["Sb", "2a", 0, 0, 0.8102]]}}, "notes_on_the_results": {"notes": ["The formation energy is relative to hcp Sc (ferromagnetic in r²SCAN, unlike the real metal; the moments lower that metal by about 40 meV per Sc atom), ω-Zr (lower in r²SCAN than its usual form), ω-Ti (lower in r²SCAN than its usual form) and rhombohedral Sb.", "In its magnetic order, a distortion shifts atoms by up to 0.02 Å, which is averaged out in the structure that is given."]}, "run_times": {"relaxation_and_ground_state": ["The learned potential PET-MAD, first guess at the structure, which DFT may not use (6 atoms): 22 s on 4 vCPUs (AMD EPYC).", "r²SCAN single point, 9 runs: from 11 s (6 atoms, 400 k-points, light settings) to 57 s (6 atoms, 1,152 k-points, spin-polarised) on 4 vCPUs (AMD EPYC), summing to 4.5 min.", "r²SCAN single point, 11 runs (spin-polarised): from 18 s (12 atoms, 200 k-points, light settings) to 3.1 min (24 atoms, 288 k-points) on 16 vCPUs (AMD EPYC), summing to 13 min.", "r²SCAN relaxation, 4 runs (spin-polarised, 5 steps): from 16 s (6 atoms, 400 k-points) to 2.5 min (24 atoms, 100 k-points) on 16 vCPUs (AMD EPYC), summing to 5.0 min.", "r²SCAN single point, 2 runs (spin-polarised, light settings): 2.4 min (6 atoms, 400 k-points) and 4.6 min (12 atoms, 196 k-points) on 4 vCPUs (AMD EPYC).", "r²SCAN single point with band energies (24 atoms, 288 k-points, bands at 101 k-points, spin-polarised): 4.2 min on 16 vCPUs (AMD EPYC).", "r²SCAN single point with density of states (24 atoms, 45 k-points, 360-point k-mesh for the density of states, spin-polarised): 89 s on 16 vCPUs (AMD EPYC).", "r²SCAN+SOC single point with density of states (24 atoms, 45 k-points, 360-point k-mesh for the density of states): 2.6 min on 16 vCPUs (AMD EPYC).", "Together these used 7.8 vCPU-hours."]}}